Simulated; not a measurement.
{"formula": "ScIrPdGa", "space_group": "F-43m", "property": "relaxed structure and formation energy", "method": {"name": "r²SCAN", "program": "our DFT code", "known_error": "On alloys and other crystals with few anions or none in our tests, it missed measured formation enthalpies by 0.05 eV per atom and volumes by 1.5% on average. Its competing phases and elements may have used any of our builds. Put on one zero, their energies agreed within 0.13 meV per atom in nine of ten, but about one magnetic run in fifty ended in another state."}, "notes": ["A learned potential took the relaxation's first steps, and DFT finished it. No distortion of lower symmetry was looked for, except any that an order of spins or orbitals brings, so the crystal may be unstable against one.", "The values with spin–orbit coupling rest on a further run, with no atom moved. All the others leave it out. In our tests on six compounds, our DFT code and VASP differed by 0.01 eV per atom on average in the coupling's effect on the formation energy.", "The hull is built from a list of measured and predicted phases of these elements, in the same method. Most of those were relaxed by a learned potential and then loosely by DFT, which in a few left the potential's cell as it was.", "In our tests the cohesive energies of 22 transition metals missed by 0.4 eV per atom on average, and a compound carries its elements' errors in proportion.", "The states at the Fermi level are averaged over about 0.1 eV.", "The formation energy is relative to hcp Sc (ferromagnetic in r²SCAN, unlike the real metal; the moments lower that metal by about 40 meV per Sc atom), fcc Ir, fcc Pd (ferromagnetic in r²SCAN, unlike the real metal; the moments lower that metal by about 10 meV per Pd atom) and α-Ga.", "Our list of phases has no other structure of this formula, so none was compared."], "values": {"formation_energy_eV_per_atom": -0.849, "energy_above_hull_meV_per_atom": 40, "cohesive_energy_eV_per_atom": 5.37, "band_gap_eV": 0.0, "states_at_fermi_level_per_eV_per_atom": 0.51, "unenhanced_sommerfeld_coefficient_mJ_per_K2_per_mol_of_atoms": 1.21, "density_g_per_cm3": 11.08, "volume_Å3_per_atom": 15.48, "magnetic_order": "none", "formation_energy_with_spin_orbit_eV_per_atom": -0.834, "band_gap_with_spin_orbit_eV": 0.0, "states_at_fermi_level_with_spin_orbit_per_eV_per_atom": 0.54, "dimensions_of_bonding": 3, "is_polar": false, "nearest_neighbours_Å": {"Ir–Ga": 2.72, "Sc–Ir": 2.72, "Sc–Pd": 2.72}, "neighbours": {"Sc": "4 Ir at 2.72 Å, 4 Pd at 2.72 Å and 6 Ga at 3.14 Å", "Ir": "4 Ga at 2.72 Å, 4 Sc at 2.72 Å and 6 Pd at 3.14 Å", "Pd": "4 Sc at 2.72 Å, 4 Ga at 2.72 Å and 6 Ir at 3.14 Å", "Ga": "4 Ir at 2.72 Å, 4 Pd at 2.72 Å and 6 Sc at 3.14 Å"}, "lowest_mixture_of_other_formulas": [{"formula": "ScPd3Ga2", "space_group": "P6_3/mmc", "share_of_atoms": 0.5, "formation_energy_eV_per_atom": -0.824, "structure_is_by_analogy": true}, {"formula": "ScIr2Ga", "space_group": "Fm-3m", "share_of_atoms": 0.333, "formation_energy_eV_per_atom": -0.872, "structure_is_from": "the Materials Project"}, {"formula": "ScIr", "space_group": "Pm-3m", "share_of_atoms": 0.167, "formation_energy_eV_per_atom": -1.122, "structure_is_from": "the Materials Project"}], "energy_above_that_mixture_meV_per_atom": 40}, "structure": {"cell": {"a": 6.28}, "sites": [["Sc", "4a", 0, 0, 0], ["Ir", "4c", 0.25, 0.25, 0.25], ["Pd", "4d", 0.75, 0.75, 0.75], ["Ga", "4b", 0.5, 0.5, 0.5]], "relaxed_in": "r²SCAN", "before_relaxation": {"source": "a calculated one from the Alexandria database", "space_group": "F-43m", "cell": {"a": 6.334}, "sites": [["Sc", "4a", 0, 0, 0], ["Ir", "4c", 0.25, 0.25, 0.25], ["Pd", "4d", 0.75, 0.75, 0.75], ["Ga", "4b", 0.5, 0.5, 0.5]]}}, "notes_on_the_results": {"notes": ["No lower state came from starting with parallel or opposed spins."]}, "run_times": {"relaxation_and_ground_state": ["The learned potential PET-MAD, first guess at the structure, which DFT may not use (4 atoms): 11 s on 4 vCPUs (AMD EPYC).", "Our DFT code, r²SCAN single point, 7 runs: from 6 s (4 atoms, 8×8×8 k-mesh, light settings) to 27 s (8 atoms, 256 k-points, spin-polarised, light settings) on 4 vCPUs, summing to 75 s.", "Our DFT code, r²SCAN relaxation, 2 runs (4 atoms): 5 s (9×9×9 k-mesh, 2 steps) and 12 s (15×15×15 k-mesh, 4 steps) on 4 vCPUs (AMD EPYC).", "Our DFT code, r²SCAN single point with band energies (4 atoms, 9×9×9 k-mesh, bands at 132 k-points): 6 s on 4 vCPUs (AMD EPYC).", "Our DFT code, r²SCAN single point with density of states (4 atoms, 13×13×13 k-mesh): 21 s on 4 vCPUs (Intel Xeon).", "Our DFT code, r²SCAN+SOC single point with density of states (4 atoms, 13×13×13 k-mesh): 9 s on 16 vCPUs (AMD EPYC).", "Together these used 11 vCPU-minutes."]}}